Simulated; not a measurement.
{"formula": "Sm3InS6", "space_group": "Pnnm", "property": "band gap under pressure", "method": {"name": "r²SCAN, from cells of slightly less and more volume with the shape and atoms relaxed, at 0 K", "program": "our DFT code", "known_error": "In our tests of r²SCAN on nine mostly stiff crystals without moments, the gap's dE/d ln V was on average 1.0 eV from the measured one and its dE/dP 7 meV per GPa, though a soft crystal's error per GPa can be many times that; none of those tests used our PAW files with 4f in the core."}, "notes": ["With 4f held in the core, the band edges are those of the other electrons, and the real crystal may have a 4f level between them.", "The remaining notes are on the crystal's structure and ground state.", "Sm is calculated as trivalent, with its 4f electrons held in the core, so their moment and levels are left out. Its PAW file is pslibrary's, regenerated with an added f projector that was set by agreement with VASP.", "Sm's empty 4f level may really lie below the conduction band, and narrow the gap.", "The gap in r²SCAN is typically 20 to 30% too narrow, by our tests."], "caution": "The crystal's structure or ground state is in some doubt; see the notes after the results.", "structure": {"cell": {"a": 13.71, "b": 16.648, "c": 3.918}, "sites": [["Sm", "4g", 0.2482, 0.106, 0], ["Sm", "4g", 0.3111, 0.8539, 0], ["Sm", "4g", 0.4597, 0.2769, 0], ["In", "2a", 0, 0, 0], ["In", "2c", 0, 0.5, 0], ["S", "4g", 0.1114, 0.2528, 0], ["S", "4g", 0.1121, 0.8851, 0], ["S", "4g", 0.182, 0.7135, 0], ["S", "4g", 0.1896, 0.4801, 0], ["S", "4g", 0.4054, 0.5839, 0], ["S", "4g", 0.4794, 0.1034, 0]], "relaxed_in": "r²SCAN", "starting_structure": "a calculated one from the Materials Project"}, "values": {"gap_slope_with_pressure_meV_per_GPa": -27.1, "gap_slope_with_log_volume_eV": 2.26, "least_direct_gap_slope_with_log_volume_eV": 2.26, "hydrostatic_bulk_modulus_GPa": 83.4}, "ground_state": {"method": "r²SCAN", "program": "our DFT code", "energy_above_hull_meV_per_atom": 0, "band_gap_eV": 1.28, "magnetic_order_without_4f_moments": "none"}, "notes_on_the_results": {"notes": ["With 2% less and more volume (steps of 0.02 in ln V), and the shape and atoms relaxed, the pressure changes by +1.74 and −1.60 GPa, which is a bulk modulus of 83.4 GPa. Each 1% of volume changes a by 0.37%, b by 0.31% and c by 0.32%.", "The r²SCAN gap changes by −46 meV when squeezed and by +45 meV when stretched, so dE/d ln V is 2.26 eV and dE/dP is −27.1 meV per GPa.", "The gap stays direct, so the least direct gap has nearly the same slope.", "The remaining notes are on the crystal's structure and ground state.", "The crystal's relaxation moved far from the starting structure.", "The crystal's relaxation began in space group P2_12_12 with 40 atoms in the primitive cell, and ended within 0.03 Å of the higher symmetry of space group Pnnm."]}, "run_times": {"this_property": ["Our DFT code, r²SCAN relaxation in a fixed cell, 8 runs (40 atoms, 60 k-points): from 41 s (3 steps) to 3.7 min (5 steps) on 16 vCPUs, summing to 16 min.", "Our DFT code, r²SCAN single point with band energies, 3 runs (40 atoms, 12 k-points, bands at 21 k-points): 22 to 39 s each on 16 vCPUs (Intel Xeon), summing to 92 s.", "Together these used 4.6 vCPU-hours."]}}